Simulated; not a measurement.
{"title": "Selective deposition: the packing of a layer of Hacac [acetylacetone (enol)] on bare C54-TiSi₂(001)", "series": [{"series": "Selective deposition: a layer of Hacac [acetylacetone (enol)] on each surface", "what_changes": "the surface"}, {"series": "Selective deposition: a layer of each inhibitor on bare C54-TiSi₂(001)", "what_changes": "the inhibitor"}], "layer": "a layer of C₅H₇O₂ and H from Hacac, held by O–Ti, O–Si and C–Si bonds", "equation": "Hacac → C₅H₇O₂* + H*", "notation": "A star marks what is bound to the surface. The bonds to the face that are named or listed are only those of each molecule's largest fragment.", "method": {"slab": "The slab was cut from the bulk crystal, with 4 atomic layers. The lowest 2 are held at the bulk's places. For this record DFT relaxed all but the 48 held atoms of the slab's 96 (Ti₃₂Si₆₄), in a periodic cell of 12.55 by 12.62 Å at 98° (1.57 nm²) that is 25 Å high.", "dft": "Plane-wave PAW DFT, with a cutoff of 540 eV (around which the plane waves fade out), a 2×2 mesh of k-points shifted from Γ by 0.5 and 0.5 of a step, Gaussian smearing of 0.2 eV and a dipole correction. Each gas is one molecule in a box, at the same cutoff. Structures were converged on r²SCAN+rVV10's own forces, nearly always to 0.04 eV/Å, and to 0.1 unless a doubt says otherwise, by our optimiser, in which a learned potential only chooses the next point. Each energy is then a single point with a search for lower electronic states, magnetic ones included. The values in optB88-vdW, rev-vdW-DF2 and RPBE are such single points on r²SCAN+rVV10's structures, and not those methods' own minima or saddles. RPBE has no dispersion term, so can put a state that dispersion binds, as it does a large adsorbed molecule, far too high.", "form": "Its form is the product of a first reaction on the clean face: scission of its O–H bond. Our rule on r²SCAN+rVV10's rates picked it as the likeliest to last, of the forms that were calculated.", "search": "Molecules were added one at a time, from 405 starts in all, which the potential PET-MAD (PET-MAD-S 1.6, learned from r²SCAN without spin), with D3(BJ) added, relaxed and ranked. In that search each took the lowest site that was left, and the earlier ones kept theirs, though DFT may have preferred other sites at each coverage. The best were also annealed from 450 K with a second learned potential. At each listed coverage DFT took a few steps from the best few of each search, and relaxed the lowest. A lower packing may exist."}, "known_errors": ["This method's transition states missed our check against measurements: r²SCAN+rVV10 put 18 of 19, mostly of small molecules on silicon and metals, lower against the gas than experiments do, and was off by 0.38 eV on average (76% of their mean size, or 3.7 decades in a rate at 250 °C), and rev-vdW-DF2 by 0.30 eV (59%). A second check judged r²SCAN+rVV10's mean errors by pass marks that we fixed beforehand. Its measurements are mostly of small molecules, and its desorptions mostly of weakly bound ones, near 200 K. The 55 free-energy barriers to desorption from metals were 22% off, mostly too high, which passes, but is no better than guessing one value for all (rev-vdW-DF2 was 30% off, mostly too low, and misses). Without Au and Ag r²SCAN+rVV10's error is 32%, which would miss. The 31 on bare oxides and graphite were 18% off, which passes (rev-vdW-DF2 was 29% off, and misses). The 20 prefactors of desorption were 1.5 decades off, mostly too high, which only just passes, but is no better than guessing one value for all. The 16 free-energy barriers to a first reaction on metals were 26% off, mostly too low, which misses (rev-vdW-DF2 was 26% off, mostly too low, and misses). The 14 free-energy barriers to a layer's decomposition on metals were 51% off, mostly too high, which misses, and is no better than guessing one value for all (rev-vdW-DF2 was 50% off, and misses). The worst was four times too high, in a perfect layer that left its fragments no free site, and 3 more layers gave no value. The 10 chances that a precursor reacts at a collision were 4.2 decades off, too high in 8, which misses, and is no better than guessing one value for all (rev-vdW-DF2 was 4.0 decades off, too high in 8, and misses). About half of those references are our estimates from the dose that saturates a face, whereas the calculation is for its best site. The 12 chances that H₂ or CH₄ reacts at a collision with a metal were 1.6 decades off, too high in 12, which passes (rev-vdW-DF2 was 1.0 decades off, too high in 10, and passes). The 43 full layers' densities were 27% off, which misses. On metals the outcome was right for 42 of 43 molecules that react on heating, and 18 of 27 that leave whole, which misses. Another 5 of its slowest cases hadn't ended. No rate was checked for a precursor of Mo, Ru or Hf, on a native oxide, or for any precursor on a layer.", "Of 30 random early layers that were searched again, twice as hard and from another seed, 28 (nine on conductors) were compared in r²SCAN+rVV10, as the other two had since been given another form. The full layer's count changed in 10 (36%), by one molecule in seven and by two in three, so its density is rough. At the same coverage the mean energy of adding moved by 0.05 eV on average (4% of its mean size), either way. The first molecule's moved by over 0.1 eV in five, and by 0.69 eV (32%) at most.", "This four-layer slab takes a slight (2×1) distortion, which is calculated and not a measured one.", "Every molecule takes one form, that of the first on the clean face, and counts only if it lies about as close to the face as that. Later reactions, such as further bonds to the face or cross-links, are left out, as are the barriers to adding each molecule. The cell holds a whole number of molecules, so the density comes in steps of 0.64 per nm². A real layer has disorder and gaps that so small a cell can't show.", "Energies are electronic ones, extrapolated to no smearing, with no zero-point, thermal or entropy terms and no spin–orbit coupling. They hold for this slab and coverage, and the slab's size wasn't varied for this case.", "These are calculated steps on ideal slabs, and no forecast of whether or where a film grows, even where the methods agree. A rule that we built on such steps called 22 of 50 published cases of selective deposition rightly (44%), where always saying “no selectivity” gets 25.", "The TiSi₂(001) slab isn't in its lowest form. The values here count from the slab as it was prepared, unless they say otherwise. We didn't test whether a state has taken a lower form."], "coverages": {"about": "An energy of adding is the equation's, for each molecule that was added since the row before, and is negative where that is favourable. Heights are those of each molecule's top atom above the clean face's four highest heavy atoms. The hidden share and the widest opening (a circle's diameter) are of the molecules' van der Waals spheres, seen from straight above. The spacing is the mean distance to the nearest molecule's foot. Charges are Bader's, for each molecule's largest fragment. All but the energies are r²SCAN+rVV10's.", "in_order": [{"molecules": 0, "per_nm2": 0.0, "dipole_e_Å": 0.05, "work_function_eV": 3.83}, {"molecules": 1, "per_nm2": 0.6, "energy_of_adding_eV": {"r²SCAN+rVV10": -3.0, "rev-vdW-DF2": -2.9, "optB88-vdW": -3.05, "RPBE": -1.71}, "bonds_to_the_face": {"O–Ti": {"for_each_molecule": 2.0, "mean_Å": 1.94}}, "heights_Å": [5.0], "spacing_Å": 12.5, "hidden_share": 0.23, "widest_opening_Å": 8.7, "charge_e": -0.8, "dipole_e_Å": 0.49, "work_function_eV": 3.32}, {"molecules": 2, "per_nm2": 1.3, "bonds_to_the_face": {"O–Ti": {"for_each_molecule": 2.0, "mean_Å": 1.99}, "C–Si": {"for_each_molecule": 0.5, "mean_Å": 1.97}, "O–Si": {"for_each_molecule": 0.5, "mean_Å": 1.84}}, "heights_Å": [4.5, 4.9], "spacing_Å": 5.9, "hidden_share": 0.46, "widest_opening_Å": 7.7, "charge_e": -1.45, "dipole_e_Å": 0.51, "work_function_eV": 3.29}, {"molecules": 3, "per_nm2": 1.9, "bonds_to_the_face": {"O–Ti": {"for_each_molecule": 2.0, "mean_Å": 1.97}}, "heights_Å": [4.9, 5.0, 5.0], "spacing_Å": 4.7, "hidden_share": 0.68, "widest_opening_Å": 4.1, "charge_e": -0.83, "dipole_e_Å": 0.95, "work_function_eV": 2.79}, {"molecules": 4, "per_nm2": 2.6, "is": "the full layer", "bonds_to_the_face": {"O–Ti": {"for_each_molecule": 2.0, "mean_Å": 1.98}, "C–Si": {"for_each_molecule": 0.2, "mean_Å": 2.05}, "O–Si": {"for_each_molecule": 0.2, "mean_Å": 1.78}}, "heights_Å": [4.9, 4.9, 5.0, 5.1], "spacing_Å": 4.6, "hidden_share": 0.85, "widest_opening_Å": 1.7, "charge_e": -1.13, "dipole_e_Å": 0.92, "work_function_eV": 2.82}, {"molecules": 5, "per_nm2": 3.2, "is": "one more than the full layer", "bonds_to_the_face": {"O–Ti": {"for_each_molecule": 2.0, "mean_Å": 2.03}, "O–Si": {"for_each_molecule": 0.4, "mean_Å": 1.78}, "C–Si": {"for_each_molecule": 0.2, "mean_Å": 2.01}}, "heights_Å": [4.7, 5.0, 5.0, 5.0, 5.1], "spacing_Å": 4.2, "hidden_share": 0.94, "widest_opening_Å": 1.3, "charge_e": -1.16, "dipole_e_Å": 1.06, "work_function_eV": 2.66}]}, "full_layer": {"criterion": "By our own criterion the layer is full once further molecules would each gain over 1.7 eV less than the first, on average. That is, roughly and within bounds of our own, how much more weakly a molecule could bind and still be taken up and stay at 200 °C.", "molecules": 4, "per_nm2": 2.6, "count_by_each_method_among_the_listed_coverages": {"r²SCAN+rVV10": 4, "rev-vdW-DF2": 4, "optB88-vdW": 4, "RPBE": 4}}, "values": [{"quantity": "the energy of adding the first molecule", "eV": {"r²SCAN+rVV10": -3.0, "rev-vdW-DF2": -2.9, "optB88-vdW": -3.05, "RPBE": -1.71}, "agreement": "The slab's 3 methods with dispersion agree on the sign, and span 0.15 eV, or 5% of r²SCAN+rVV10's value. RPBE, without dispersion, has the same sign as r²SCAN+rVV10."}, {"quantity": "the mean energy of adding a molecule, up to the full layer", "eV": {"r²SCAN+rVV10": -2.88, "rev-vdW-DF2": -2.73, "optB88-vdW": -2.97, "RPBE": -1.23}, "agreement": "The slab's 3 methods with dispersion agree on the sign, and span 0.24 eV, or 8% of r²SCAN+rVV10's value. RPBE, without dispersion, has the same sign as r²SCAN+rVV10."}], "notes": ["On a 3×3 mesh of k-points, r²SCAN+rVV10 moves the first molecule's energy by -0.01 eV (0%).", "On a 3×3 mesh of k-points, r²SCAN+rVV10 moves the full layer's mean energy by +0.00 eV (0%)."], "structure": {"about": "The full layer as r²SCAN+rVV10 relaxed it, in Å, without the hydrogens on carbon. The vacuum lies along +z.", "cell_in_the_plane": [[12.55, 0.0], [-1.76, 12.49]], "molecules": ["C 3.57 0.17 16.19; C 4.88 0.13 15.46; O 4.85 -0.47 14.33; C 6.01 0.73 16.03; C 7.31 0.94 15.52; C 8.35 1.59 16.37; O 7.70 0.63 14.34; H 11.14 0.53 14.10", "C 13.84 7.58 16.41; C 12.75 7.04 15.54; O 13.08 6.84 14.32; C 11.48 6.79 16.09; C 10.30 6.26 15.53; C 9.05 6.23 16.34; O 10.18 5.81 14.34; H 6.17 5.01 13.60", "C 4.79 4.66 16.31; C 3.70 4.00 15.51; O 4.01 3.69 14.31; C 2.44 3.77 16.09; C 1.29 3.19 15.54; C 0.03 3.15 16.35; O 1.20 2.69 14.37; H 0.47 10.01 14.01", "C 5.95 9.76 15.01; C 7.36 9.77 14.43; O 7.54 8.37 13.94; C 8.26 10.14 15.55; C 9.60 10.31 15.48; C 10.48 10.72 16.61; O 10.24 10.12 14.34; H 10.44 2.67 14.10"], "atoms_of_the_face_that_they_are_bonded_to": "Ti 0.66 2.41 12.52; Ti 2.45 11.75 12.50; Ti 9.52 5.55 12.51; Ti 5.84 8.53 12.48; Ti 4.88 3.91 12.54; Ti 8.33 0.74 12.50; Ti 1.26 7.00 12.52; Ti 10.33 10.17 12.50; Si 8.54 7.99 12.52; Si 11.11 0.17 12.63; Si 0.57 9.61 12.54; Si 10.34 2.93 12.62; Si 6.77 5.91 12.42; Si 7.59 10.78 12.66"}, "run_times": ["search for a layer's packing with the learned potential PET-MAD and D3(BJ), 6 runs (111 to 186 atoms): 275 to 558 s each on 32 vCPUs (Intel Xeon).", "r²SCAN+rVV10 relaxation, with the learned potential PET-MAD choosing the steps, 4 runs (96 to 171 atoms): 148 to 181 s each on 16 vCPUs (AMD EPYC, Intel Xeon).", "r²SCAN+rVV10 single point, with a search for lower electronic states, 11 runs (96 to 171 atoms): 576 to 3,435 s each on 16 vCPUs (AMD EPYC, Intel Xeon).", "anneals by molecular dynamics, and relaxations with a learned potential, and not DFT, 5 runs (111 to 171 atoms): 134 to 181 s each on one shared H100.", "r²SCAN+rVV10 start of a relaxation, with the learned potential PET-MAD choosing the steps, 25 runs (111 to 171 atoms): 102 to 1,108 s each on 16 vCPUs (AMD EPYC, Intel Xeon).", "r²SCAN+rVV10 relaxation of a molecule in the DFT code, with the learned potential PET-MAD choosing the steps (15 atoms): 35 s on 8 vCPUs (AMD EPYC).", "r²SCAN+rVV10 single point of a molecule in the DFT code, with a search for lower electronic states (15 atoms): 32 s on 8 vCPUs (AMD EPYC).", "search for a layer's weakest molecule with the learned potential PET-MAD and D3(BJ) (156 atoms): 109 s on 16 vCPUs (AMD EPYC).", "rev-vdW-DF2 single point, with a search for lower electronic states, 7 runs (96 to 171 atoms): 251 to 1,021 s each on 16 vCPUs (AMD EPYC, Intel Xeon).", "optB88-vdW single point, with a search for lower electronic states, 7 runs (96 to 171 atoms): 308 to 941 s each on 16 vCPUs (AMD EPYC, Intel Xeon).", "RPBE single point, with a search for lower electronic states, 7 runs (96 to 171 atoms): 211 to 1,737 s each on 16 vCPUs (AMD EPYC, Intel Xeon).", "rev-vdW-DF2 single point of a molecule in the DFT code, with a search for lower electronic states (15 atoms): 20 s on 8 vCPUs (AMD EPYC).", "optB88-vdW single point of a molecule in the DFT code, with a search for lower electronic states (15 atoms): 18 s on 8 vCPUs (AMD EPYC).", "RPBE single point of a molecule in the DFT code, with a search for lower electronic states (15 atoms): 12 s on 8 vCPUs (AMD EPYC)."]}